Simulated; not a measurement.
{"formula": "Ga4SnSb2Se", "space_group": "I-42m", "property": "surface energy and band edges", "of": {"face": "(1 1 0)", "terminations": ["Ga2SnSe, with Ga2Sb2 at 2.13 Å beneath it as cut", "Ga2Sb2, with Ga2SnSe at 2.13 Å beneath it as cut"]}, "method": {"name": "r²SCAN+rVV10 on a slab", "program": "dft"}, "notes": ["The cut breaks 3.9 Ga–Sb (2.63 Å), 1.9 Ga–Se (2.57 Å) and 1.9 Ga–Sn (2.61 Å) bonds per nm², for the two new faces together.", "The slab's two sides differ, so its energy and stress are their means, and any pair of numbers is in the order of the terminations.", "The slab is bare and stoichiometric. A learned potential (PET-OMat) chose its cut.", "The values leave out spin–orbit coupling.", "The remaining notes are on the crystal's structure and ground state.", "The ground state's two gaps alone don't show whether spin–orbit coupling has inverted the bands.", "With spin–orbit coupling a gap in r²SCAN+rVV10 is usually too narrow, unless the bands are inverted, so it needn't be nearer the real one than the gap without."], "caution": "Some of these results are doubtful; see the notes after them.", "structure": {"cell": {"a": 6.032, "c": 12.081}, "sites": [["Ga", "8i", 0.2473, 0.2473, 0.3778], ["Sn", "2a", 0, 0, 0], ["Sb", "4d", 0, 0.5, 0.25], ["Se", "2b", 0, 0, 0.5]], "relaxed_in": "r²SCAN+rVV10", "starting_structure": "a calculated one from the Alexandria database", "slab": {"atoms": 40, "thickness_A": 21.3, "surface_cell": {"a": 7.39, "b": 7.39, "gamma": 109.5}}}, "values": {"mean_surface_energy_J_per_m2": null, "ionisation_energy_eV": null, "electron_affinity_eV": null}, "ground_state": {"method": "r²SCAN+rVV10", "program": "dft", "energy_above_hull_meV_per_atom": 47, "magnetic_order": "none"}, "notes_on_the_results": {"notes": ["As cut, the slab has an electric field inside, from a polar cut or from charge that passes between its sides, and it wasn't relaxed. Another termination of this face needn't have one. Such a field tilts a slab's levels, and makes its energy depend on its thickness. So its figures are unreliable, and none is given as a value.", "The remaining notes are on the crystal's structure and ground state.", "In r²SCAN+rVV10, a gap as narrow as this crystal's is often half the real one, or less."], "on_the_method": {"known_error": "None applies, since it gives no value."}}, "run_times": {"this_property": ["The learned potential PET-OMat, first guess at the structure, which DFT may not use (8 atoms): 7 s on 4 vCPUs (AMD EPYC).", "The learned potential PET-OMat, screening and relaxations of candidate slabs, 3 runs (at most 128 atoms): from 63 s (1 face) to 4.8 min (13 faces) on 16 vCPUs, summing to 7.9 min.", "r²SCAN+rVV10 single point, 32 runs: from 13 s (24 atoms, 9 k-points, cell with vacuum) to 4.5 min (64 atoms, 40 k-points, cell with vacuum) on 16 vCPUs (AMD EPYC), summing to 27 min.", "r²SCAN+rVV10 single point, 3 runs: from 21 s (8 atoms, 150 k-points) to 45 s (16 atoms, 105 k-points) on 4 vCPUs (AMD EPYC), summing to 95 s.", "r²SCAN+rVV10 single point, 3 runs: from 7 s (8 atoms, 128 k-points) to 53 s (16 atoms, 96 k-points) on 4 vCPUs, summing to 86 s.", "r²SCAN+rVV10 relaxation in a fixed cell, 12 runs (cell with vacuum): from 30 s (24 atoms, 16 k-points, 6 steps) to 1.8 min (64 atoms, 8 k-points, 7 steps) on 16 vCPUs (AMD EPYC), summing to 12 min.", "r²SCAN+rVV10 single point with band energies, 6 runs (cell with vacuum): from 50 s (32 atoms, 20 k-points, bands at 20 k-points) to 2.8 min (64 atoms, 12 k-points, bands at 17 k-points) on 16 vCPUs (AMD EPYC), summing to 10 min.", "r²SCAN+rVV10 single point with band energies, 2 runs (8 atoms, bands at 1 k-point): 9 s (75 k-points) and 12 s (5×5×5 k-mesh) on 4 vCPUs (AMD EPYC).", "HSE06 single point with band energies (8 atoms, 75 k-points, bands at 2 k-points): 27 s on 16 vCPUs (AMD EPYC).", "HSE06 single point, 6 runs (cell with vacuum): from 61 s (24 atoms, 9 k-points) to 4.8 min (48 atoms, 6 k-points) on 16 vCPUs (AMD EPYC), summing to 16 min.", "Together these used 20 vCPU-hours.", "These runs were for 8 cuts of its faces together."]}}